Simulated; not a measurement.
{"formula": "Ta2AlC", "space_group": "P6_3/mmc", "property": "the optical frequencies, with the atoms that move in each", "method": {"name": "lattice dynamics at Γ, starting from the crystal as relaxed in PBEsol", "program": "our DFT code", "run_in": "PBEsol", "as_run": ["Our DFT code calculated the vibrations at Γ by perturbation theory in PBEsol, for the relaxed crystal."], "in_general": "The harmonic frequencies at the zone centre of the primitive cell are calculated in the ground state's own method and magnetic order, for a metal or an insulator. They leave out the longitudinal shift, anharmonicity and the rest of the zone, so they can't show that a crystal is stable. Against 15 or more crystals' measurements, r²SCAN's and HSE06's highest frequency was typically 2 or 3% off, more if soft. Our DFT code gives the force constants, or VASP the forces on displaced atoms, from which our own scripts take them. The scripts impose the crystal's symmetry and the acoustic sum rule, and find the modes."}, "notes": ["Our DFT code calculated the vibrations at Γ by perturbation theory in PBEsol, for the relaxed crystal."], "structure": {"cell": {"a": 3.067, "c": 13.863}, "sites": [["Ta", "4f", "1/3", "2/3", 0.5899], ["Al", "2c", "1/3", "2/3", 0.25], ["C", "2a", 0, 0, 0]], "relaxed_in": "PBEsol", "starting_structure": "a calculated one from the Materials Project"}, "values": {"lowest_optical_vibration_at_Γ_in_cm⁻¹": 64, "highest_vibration_at_Γ_without_the_longitudinal_shift_in_cm⁻¹": 682}, "notes_on_the_results": {"notes": ["Optical vibrations at Γ in cm⁻¹, each with the element that has the largest share of its kinetic energy: 64 (×2, 97% Ta), 95 (97% Ta), 119 (×2, 87% Ta), 135 (×2, 100% Ta), 169 (94% Ta), 188 (×2, 93% Al), 189 (×2, 87% Al), 196 (100% Ta), 337 (94% Al), 352 (93% Al), 657 (97% C), 659 (97% C), 682 (×2, 97% C), 682 (×2, 97% C).", "Each element's frequency in cm⁻¹, if one of its atoms moved in every primitive cell, all in step, with the other atoms held, as a root mean square over sites and directions: Ta 145, Al 244 and C 664. That leaves out the forces between an atom and its own copies, the nearest 3.1 Å away, so an atom that moved alone could be far faster. The root mean square of all the frequencies at Γ, with the three acoustic ones as zero, is 368 cm⁻¹."]}, "run_times": {"this_calculation": ["Our DFT code, PBEsol DFPT Γ-point phonons with their ground state (8 atoms, 1,024 k-points): 56 s on 16 vCPUs (Intel Xeon)."]}}